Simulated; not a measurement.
{"formula": "Ag(BF4)2", "space_group": "C2/m", "property": "orbital make-up of the electronic states", "method": {"name": "r²SCAN+rVV10, with Löwdin's projections of the states", "program": "our DFT code", "known_error": "In our tests on 61 crystals, our DFT code and VASP agreed within 0.05 eV on a centre and 1 point on a share nine times in ten, but another choice of orbitals often changes a share by 10 to 60% of itself, and typically moves a centre by 0.1 eV, or by 0.3 for an early metal's d and 0.7 for a metal's p."}, "notes": ["Our DFT code projects the states on free atoms' orbitals, made orthogonal by Löwdin's method, and our own script averages over energy, so counts and shares are approximate.", "A shell's centre is the mean energy of the middle 80% of its filled states, over all its element's atoms, and its marks are the means around their 10% and 90% points. Its count includes its share of the bonds, so a formally empty shell has one too.", "What a shell has below the lowest energy that is counted, as in the 2s bands of N, O and F, is left out, so its count can be short.", "Energies are from the valence-band top, and states are counted down to −12 eV. A shell may have gaps between its marks, so its centre is a mean and needn't be a level. Weight in a distant band can pull a mark far out, and the centre too.", "The shares of the highest filled and the lowest empty state are means over any states that are degenerate with them. Those within 0.3 eV can differ, since a flatter band nearby can outweigh that state.", "The rest of the states lies in shells that aren't named, such as most elements' outer s, or in no orbital, as between the atoms. Most metals' empty p shells aren't projected on, so their neighbours' counts and shares take in part of that weight.", "The remaining notes are on the crystal's structure and ground state.", "Without a U, the gap in r²SCAN+rVV10 of a compound with moments on an open d shell can be several times too narrow.", "r²SCAN+rVV10 can choose the wrong magnetic order, or give one to a crystal that really has none."], "structure": {"cell": {"a": 9.684, "b": 5.398, "c": 5.094, "beta": 109.8}, "sites": [["Ag", "2a", 0, 0, 0], ["B", "4i", 0.2007, 0, 0.6811], ["F", "4i", 0.1706, 0, 0.379], ["F", "4i", 0.3496, 0, 0.7976], ["F", "8j", 0.1333, 0.2069, 0.7497]], "relaxed_in": "r²SCAN+rVV10", "starting_structure": "a calculated one from the Alexandria database"}, "values": {"filled_shells": {"Ag 4d": {"electrons_per_atom": 9.3, "centre_eV": -1.92, "lower_mark_eV": -4.2, "upper_mark_eV": -0.4}, "B 2p": {"electrons_per_atom": 0.8, "centre_eV": -5.05, "lower_mark_eV": -6.0, "upper_mark_eV": -3.3}, "F 2p": {"electrons_per_atom": 5.5, "centre_eV": -2.88, "lower_mark_eV": -5.9, "upper_mark_eV": -0.9}}, "shares_within_0.3_eV_of_the_valence_band_top_percent": {"F 2p": 53, "Ag 4d": 46, "the rest": 1}, "shares_within_0.3_eV_of_the_conduction_band_bottom_percent": {"Ag 4d": 63, "F 2p": 34, "the rest": 3}, "shares_of_the_highest_filled_state_percent": {"F 2p": 55, "Ag 4d": 45, "the rest": 1}, "shares_of_the_lowest_empty_state_percent": {"Ag 4d": 65, "F 2p": 32, "the rest": 3}}, "ground_state": {"method": "r²SCAN+rVV10", "program": "our DFT code", "energy_above_hull_meV_per_atom": 27, "magnetic_order": "antiferromagnetic"}, "run_times": {"this_property": ["Our DFT code, r²SCAN+rVV10 single point with density of states (22 atoms, 7×7×7 k-mesh, 13×13×13 k-mesh for the density of states, spin-polarised): 3.4 min on 16 vCPUs (AMD EPYC)."]}}